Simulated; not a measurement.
{"formula": "Zr3Mn8Al", "space_group": "P3m1", "property": "Bader charges", "method": {"name": "r²SCAN, with Bader's analysis of the density", "program": "our DFT code", "known_error": "In our tests on over 100 crystals, our DFT code's and VASP's mean charges of an element differed by 0.01 e in the median, and by about 0.3 e at most, in perchlorates, where our DFT code's match a calculation with all the electrons."}, "notes": ["Sites are numbered by element in the order of the structure's list, and are given only where an element's atoms differ by 0.05 e or more.", "A range is over the atoms of one site, which the magnetic order or its distortion makes unlike.", "A Bader charge is not an oxidation state: in a salt it's usually smaller, and in an alloy it also counts how the atoms share the space.", "Our own script averages the atoms' charges, and gives any maximum of the density on a bond between two like atoms of a non-metal or metalloid to those atoms.", "Electrons between the atoms, as in an electride, count as an atom's unless the density has a maximum there.", "The remaining notes are on the crystal's structure and ground state.", "A non-collinear magnetic order, of which none was calculated, may be lower.", "r²SCAN can give a metal moments that are too large, or that the real one lacks, and can choose the wrong order.", "r²SCAN's large moments on Mn made several metals' volumes over 5% too large in our tests."], "caution": "The crystal's structure or ground state is in some doubt; see the notes after the results.", "structure": {"cell": {"a": 5.165, "c": 8.228}, "sites": [["Zr", "1a", 0, 0, 0], ["Zr", "1a", 0, 0, 0.363], ["Zr", "1b", "1/3", "2/3", 0.5154], ["Mn", "1c", "2/3", "1/3", 0.4338], ["Mn", "1c", "2/3", "1/3", 0.9352], ["Mn", "3d", 0.4954, 0.5046, 0.1846], ["Mn", "3d", 0.8377, 0.1623, 0.6894], ["Al", "1b", "1/3", "2/3", 0.8782]], "relaxed_in": "r²SCAN", "starting_structure": "a calculated one from the Materials Project"}, "values": {"mean_charges_e": {"Zr": 1.19, "Mn": -0.47, "Al": 0.2}, "charges_of_unlike_sites_e": {"Mn1": -0.53, "Mn2": -0.39, "Mn3": -0.51, "Mn4": {"from": -0.46, "to": -0.4}}, "mean_basin_volumes_Å3": {"Zr": 15.6, "Mn": 15.9, "Al": 15.9}}, "ground_state": {"method": "r²SCAN", "program": "our DFT code", "energy_above_hull_meV_per_atom": 38, "magnetic_order": "antiferromagnetic"}, "notes_on_the_results": {"notes": ["The remaining notes are on the crystal's structure and ground state.", "In its magnetic order, a distortion strains the crystal by up to 1.3% and shifts atoms by up to 0.07 Å, which is averaged out in the structure that is given."]}, "run_times": {"this_property": ["Our DFT code, r²SCAN single point with Bader charges (24 atoms, 224 k-points, spin-polarised): 2.0 min on 16 vCPUs (AMD EPYC)."]}}